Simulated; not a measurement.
{"formula": "C18H18OSi", "space_group": "P2_1", "property": "band gap", "method": {"name": "HSE06, without phonons or spin–orbit coupling, but for the values that name the coupling", "program": "dft", "known_error": ""}, "notes": ["HSE06's band edges were sought on its k-mesh, at points where the ground state's bands lie at or near their edges, and where its own levels pointed to a narrower gap. So a place that symmetry doesn't fix is usually taken from those bands, and is only rough.", "Coordinates of k are in the reciprocal axes of the conventional cell."], "structure": {"cell": {"a": 7.77, "b": 8.426, "c": 11.472, "beta": 108.79}, "sites": [["H", "2a", 0.0375, 0, 0.2307], ["H", "2a", 0.0634, 0.2048, 0.7243], ["H", "2a", 0.0351, 0.9155, 0.4437], ["H", "2a", 0.0989, 0.201, 0.1166], ["H", "2a", 0.1393, 0.5432, 0.9091], ["H", "2a", 0.1626, 0.7047, 0.1651], ["H", "2a", 0.1261, 0.7321, 0.509], ["H", "2a", 0.1921, 0.4453, 0.7872], ["H", "2a", 0.2074, 0.1564, 0.4282], ["H", "2a", 0.2468, 0.4493, 0.0898], ["H", "2a", 0.2506, 0.8517, 0.4376], ["H", "2a", 0.2818, 0.432, 0.3924], ["H", "2a", 0.2961, 0.0317, 0.0006], ["H", "2a", 0.3866, 0.7587, 0.9609], ["H", "2a", 0.3942, 0.1366, 0.214], ["H", "2a", 0.4386, 0.8655, 0.7167], ["H", "2a", 0.4479, 0.0871, 0.8674], ["H", "2a", 0.451, 0.602, 0.5672], ["Si", "2a", 0.2703, 0.9524, 0.6457], ["C", "2a", 0.0281, 0.094, 0.759], ["C", "2a", 0.0605, 0.8122, 0.7826], ["C", "2a", 0.0642, 0.3104, 0.153], ["C", "2a", 0.0992, 0.5948, 0.1789], ["C", "2a", 0.1057, 0.5338, 0.8093], ["C", "2a", 0.1093, 0.9542, 0.7374], ["C", "2a", 0.1451, 0.4521, 0.136], ["C", "2a", 0.1612, 0.8542, 0.4942], ["C", "2a", 0.2825, 0.2278, 0.507], ["C", "2a", 0.3243, 0.3857, 0.4855], ["C", "2a", 0.3327, 0.1629, 0.6239], ["C", "2a", 0.3747, 0.9584, 0.077], ["C", "2a", 0.4183, 0.4802, 0.5824], ["C", "2a", 0.4237, 0.8029, 0.0546], ["C", "2a", 0.4263, 1.0159, 0.1953], ["C", "2a", 0.4304, 0.2608, 0.7255], ["C", "2a", 0.4749, 0.4205, 0.704], ["C", "2a", 0.4826, 0.207, 0.8489], ["O", "2a", 0.1424, 0.679, 0.7586]], "relaxed_in": "r²SCAN+rVV10", "starting_structure": "a measured one from the Crystallography Open Database"}, "values": {"band_gap_eV": 3.97, "gap_type": "indirect, but nearly direct", "valence_top_at": "zone-boundary point k = (0.5, 0, 0)", "conduction_bottom_at": "near k = (0.5, 0.33, −0.5)", "least_direct_gap_eV": 4.0, "least_direct_gap_at": "zone-boundary point k = (0.5, 0, −0.5)", "band_gap_with_spin_orbit_eV": 3.97}, "ground_state": {"method": "r²SCAN+rVV10", "program": "dft", "energy_above_hull_meV_per_atom": 211, "band_gap_eV": 3.28, "magnetic_order": "none"}, "notes_on_the_results": {"notes": ["Spin–orbit coupling doesn't change the gap in r²SCAN on this structure, and so is taken not to change HSE06's."]}, "run_times": {"this_property": ["HSE06 single point with band energies (76 atoms, 12 k-points, bands at 7 k-points): 54 s on 32 vCPUs (Intel Xeon).", "r²SCAN single point, 2 runs (76 atoms): 21 s (18 k-points) and 44 s (60 k-points) on 16 vCPUs (Intel Xeon).", "r²SCAN single point with band energies, 2 runs (76 atoms, 18 k-points): 26 s (bands at 14 k-points) and 71 s (bands at 64 k-points) on 16 vCPUs (Intel Xeon).", "r²SCAN+SOC single point with band energies (76 atoms, 18 k-points, with a search for the band edges over many further k-points): 5.0 min on 16 vCPUs (Intel Xeon).", "Together these used 2.5 vCPU-hours.", "Of these, the runs added for a study of the band edges with spin–orbit coupling (methods run: r²SCAN, r²SCAN+SOC) used 2.1 vCPU-hours.", "A calculation may also rest on runs that weren't added for it."]}}